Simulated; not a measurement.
{"formula": "NaPaI4", "space_group": "C2/m", "property": "magnetic ordering temperature, exchange couplings and magnons", "method": {"name": "r²SCAN+rVV10 fit to collinear orders' energies, with a classical Monte Carlo", "program": "The DFT code and UppASD 6.0.2", "known_error": "Our tests had too few crystals with such spins to give its error."}, "notes": ["These values belong to the calculated collinear order, which may well not be the real one, and another order would have others.", "The couplings are from the energies of collinear orders, with the relaxed crystal held. 16 runs were made, in cells of up to 24 atoms. The k-meshes have 24 to 64 points.", "The Curie–Weiss temperature is much rougher than an ordering temperature, and can have the wrong sign where couplings compete.", "With the same couplings, quantum spins S would have mean-field and Curie–Weiss temperatures (S + 1)/S times as large as these classical ones.", "The remaining notes are on the crystal's structure and ground state.", "Few compounds of Pa have been made, so a missing competing phase is likelier than usual.", "A partly filled 5f shell has several states in r²SCAN, and a calculation can end in one that is up to 0.1 eV per atom above the lowest, with another gap and another ranking of the magnetic orders.", "r²SCAN puts the filled 5f levels of protactinium too high and the empty ones too low, so the real gap may be much wider than r²SCAN's, as it was by 1.5 to 2 eV in our tests of three dioxides.", "With spin–orbit coupling a gap in r²SCAN+rVV10 is usually too narrow, so it needn't be nearer the real one than the gap without.", "r²SCAN+rVV10 can choose the wrong magnetic order, or give one to a crystal that really has none."], "caution": "Some of these results are doubtful; see the notes after them.", "structure": {"cell": {"a": 16.019, "b": 4.229, "c": 7.879, "beta": 117.39}, "sites": [["Na", "2a", 0, 0, 0], ["Pa", "2d", 0, 0.5, 0.5], ["I", "4i", 0.1342, 0, 0.7946], ["I", "4i", 0.3735, 0, 0.6991]], "relaxed_in": "r²SCAN+rVV10", "starting_structure": "a calculated one from the Alexandria database"}, "values": {"curie_temperature_K": null}, "ground_state": {"method": "r²SCAN+rVV10", "program": "dft", "energy_above_hull_meV_per_atom": 48, "magnetic_order": "ferromagnetic", "kind_of_order_is_decided_in_this_method": false}, "notes_on_the_results": {"notes": ["Because of the f moments of Pa, none of the figures below is given as a value.", "They are fitted to E = −Σ J e·e over pairs of unit vectors, so a positive J favours parallel spins. There are 5 couplings, out to 8.5 Å, which take in those of longer bonds. Of the couplings, 2 are too small to tell from none, and taken as none. The fit misses the energies by 0.34 meV per spin, where those energies span 210 meV per spin. The spins are Pa 2.0 μB, by the orders' net moments. Spin–orbit coupling is left out, and the functional describes the f moments of Pa badly, so what follows may be far from the truth.", "The chief couplings in meV, each with the first atom's number of such neighbours: Pa–Pa +103.1 (2 at 4.23 Å), +22.4 (2 at 8.46 Å), +0.23 (4 at 8.52 Å).", "All of one atom's couplings add up to: Pa +252 meV.", "In the model this order is stable against every small turn, so no spiral, canting or other order lies lower.", "In a classical Monte Carlo (UppASD) it orders at 76 K, against 974 K in mean field. Its couplings of over a twentieth of the strongest join the spins only into chains. The Monte Carlo's figure then rests on what little holds the order together, and on the shape of the sample that was simulated, so it isn't given as a value. Whether and where the real crystal orders would also depend on quantum fluctuations and on the anisotropy, which is left out. The Curie–Weiss temperature is +974 K for these classical spins.", "Magnons, by UppASD's linear spin-wave theory without anisotropy: their band is 413 meV wide, and some spins twist almost freely, at least in one direction, so no stiffness is given for the long waves.", "The remaining notes are on the crystal's structure and ground state.", "The ground state's moments on protactinium are the spins alone, without the orbital moments that spin–orbit coupling brings. The real moments on protactinium, and their order, may be quite different, or they may vanish.", "The magnetic order is undecided, since the lowest states are too close to rank with confidence."]}, "run_times": {"this_property": ["r²SCAN+rVV10 single point, 16 runs (spin-polarised): from 14 s (12 atoms, 48 k-points) to 99 s (24 atoms, 24 k-points) on 16 vCPUs (Intel Xeon), summing to 10 min.", "UppASD, classical Heisenberg Monte Carlo temperature scan with the model's ground state and spin waves (1 spin and 4 couplings per cell, supercells of some thousands of spins): 26 s on 16 vCPUs (Intel Xeon).", "Together these used 2.9 vCPU-hours."]}}